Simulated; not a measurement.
{"formula": "CaCo2O4", "space_group": "Pnma", "property": "point defect", "of": {"defect": "O vacancy", "site": ["O", "4c", 0.0804, 0.25, 0.5719]}, "method": {"name": "DD-RSH-CAM supercell at one k-point, with the atoms held where r²SCAN left them after a search in PBEsol, and corrected for its size", "program": "VASP 6.6.1, with our DFT code for the band gap and the permittivities, and pydefect 0.10.1 for the correction", "known_error": "Seven anion vacancies' levels were 0.2 eV from measured ones on average."}, "notes": ["VASP then ran DD-RSH-CAM on four of the defect's structures and on the perfect cell, with the atoms held. Those are the states that were stable in r²SCAN or might become so, and the hybrid hasn't tested any other charge. The valence-band top is the perfect cell's highest level, moved by r²SCAN's step from its k-point to the true top, and the gap of 5.4 eV is DD-RSH-CAM's by our DFT code. DD-RSH-CAM's share of exact exchange falls from 100% at short range to 13% at long range, which is the inverse of the crystal's electronic permittivity, and is half way between at 0.3 Å. Where a band edge is made of d levels whose shell isn't full, DD-RSH-CAM's gap can be far too wide: by 1 to 3 eV in the monoxides from MnO to NiO (Liu et al., 2020, J. Phys.: Condens. Matter 32, 015502). In our tests it is 0.7 eV too wide in TiO₂, whose shell is empty, and in LiCoO₂, whose cobalt has no moment, it is 6.5 eV where HSE06 gives 4.2.", "The host's Co may turn high-spin beside a defect, which wasn't sought, so lower states may have been missed.", "The remaining notes are on the crystal's structure and ground state.", "A real form can lie above another if it is made at high pressure or temperature. DFT can also misrank two forms, as r²SCAN puts rutile above anatase, and hcp Co above bcc.", "The gap in r²SCAN is typically 20 to 30% too narrow, by our tests."], "caution": "Some of these results are doubtful; see the notes after them.", "structure": {"cell": {"a": 8.763, "b": 2.899, "c": 10.244}, "sites": [["Ca", "4c", 0.2385, 0.25, 0.1638], ["Co", "4c", 0.056, 0.25, 0.3883], ["Co", "4c", 0.0844, 0.25, 0.9024], ["O", "4c", 0.0804, 0.25, 0.5719], ["O", "4c", 0.3026, 0.25, 0.8453], ["O", "4c", 0.3862, 0.25, 0.5235], ["O", "4c", 0.4681, 0.25, 0.288]], "relaxed_in": "r²SCAN", "starting_structure": "a calculated one from the Materials Project"}, "values": {"stable_charges": null, "transition_levels": null}, "ground_state": {"method": "r²SCAN", "program": "our DFT code", "energy_above_hull_meV_per_atom": 34, "magnetic_order": "none"}, "notes_on_the_results": {"notes": ["Charges from +2 to −2 were calculated, in a supercell of 112 atoms whose images lie 10.5 Å apart. There, at one mean-value k-point, away from Γ, VASP relaxed twelve defect structures with PBEsol, and then, with r²SCAN, the best at each charge that the defect held. A relaxation stops, often at its first step in the second functional, once it is predicted to gain under 4 meV more in the first or 8 meV in the second, and that gain is counted. One that runs out of steps may have up to 50 meV left. The size correction (after Kumagai and Oba) uses a static permittivity of 11.4 to 11.6 by axis. Of three sites it is on the one that is lowest at a charge of +2, by 0.10 and 0.75 eV in PBEsol. Its other charges were started only there, and on another site its levels may differ. Of the four sites that O has, only three were calculated.", "Its levels in DD-RSH-CAM aren't settled, since not every run finished soundly.", "Counting from the valence-band top, the study from r²SCAN's energies, in HSE06's gap of 3.6 eV, has (+1/0) at 1.77 eV; (0/−1) at 2.29 eV. That puts (+1/0) 1.78 eV and (0/−1) 1.27 eV below HSE06's conduction-band bottom.", "These further numbers aren't settled. By DD-RSH-CAM's own states, at 0 and −2, (0/−2) lies 0.28 eV below the conduction-band bottom.", "The remaining notes are on the crystal's structure and ground state.", "The crystal lies 34 meV per atom above another structure of this formula, one from the Materials Project in space group Pmmn."]}, "run_times": {"this_property": ["Our DFT code, r²SCAN DFPT permittivity and Born charges with their ground state (28 atoms, 108 k-points, further k-points of its own for the field's response): 45 s on 16 vCPUs (AMD EPYC).", "Our DFT code, RPA@r²SCAN dielectric matrix at one q-point with its ground state (28 atoms, 3 k-points, 1,086 empty bands, 150 eV screening cutoff): 43 s on 16 vCPUs (Intel Xeon).", "Our DFT code, DD-RSH-CAM single point (28 atoms, 81 k-points): 7.0 min on 16 vCPUs (Intel Xeon).", "Our DFT code, DD-RSH-CAM's screened stand-in single point with band energies (28 atoms, 81 k-points, bands at 4 k-points): 9.3 min on 16 vCPUs (Intel Xeon).", "Our DFT code, r²SCAN single point (28 atoms, 40 k-points): 13 s on 4 vCPUs (AMD EPYC).", "Our DFT code, HSE06 single point with band energies (28 atoms, 81 k-points, bands at 4 k-points): 5.1 min on 16 vCPUs (AMD EPYC).", "Our DFT code, r²SCAN single point with band energies (28 atoms, 108 k-points, bands at 4 k-points): 30 s on 4 vCPUs (AMD EPYC).", "Our DFT code, r²SCAN DFPT Γ-point phonons, permittivity and Born charges with their ground state (28 atoms, 108 k-points, further k-points of its own for the field's response): 1.9 min on 16 vCPUs (AMD EPYC).", "pydefect, finite-size charge corrections, 15 runs: 2 to 3 s each on 4 vCPUs, summing to 37 s.", "Its runs, timed or not, include those on the perfect crystal, and the semilocal search for the defect's structures."]}}